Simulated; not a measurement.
{"formula": "PdSnGe", "space_group": "F-43m", "property": "band gap", "method": {"name": "HSE06, without phonons or spin–orbit coupling", "program": "dft", "known_error": "In our tests HSE06 closed several narrow gaps, of up to 0.3 eV, and an optical one of 0.75 eV. A zero can also be false where the real crystal has a lower symmetry."}, "values": {"band_gap_eV": 0.0, "band_gap_with_spin_orbit_eV": null}, "structure": {"cell": {"a": 6.26}, "sites": [["Pd", "4a", 0, 0, 0], ["Sn", "4c", 0.25, 0.25, 0.25], ["Ge", "4d", 0.75, 0.75, 0.75]], "relaxed_in": "r²SCAN", "starting_structure": "a calculated one from the Alexandria database"}, "ground_state": {"method": "r²SCAN", "program": "dft", "energy_above_hull_meV_per_atom": 124, "band_gap_eV": 0.0, "band_gap_with_spin_orbit_eV": 0.0, "magnetic_order": "none"}, "notes_on_the_results": {"notes": ["HSE06 with spin–orbit coupling wasn't run, since so plain a metal would have no gap with it either."]}, "run_times": {"this_property": ["HSE06 single point with band energies (3 atoms, 6×6×6 k-mesh, bands at 3 k-points): 11 s on 16 vCPUs (AMD EPYC)."]}}